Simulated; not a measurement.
{"formula": "Mg6SeS5", "space_group": "C2/m", "property": "point defect", "of": {"defect": "Cr on Mg's site", "site": ["Mg", "4i", 0.2568, 0, 0.7463]}, "method": {"name": "HSE06 supercell at one k-point, with the atoms held where r²SCAN left them after a search in PBEsol, and corrected for its size", "program": "VASP 6.6.1, with our DFT code for the band gap and the permittivities, and pydefect 0.10.1 for the correction", "known_error": "Twelve levels of V to Ni in five semiconductors, none an oxide or halide, lay 0.2 eV too near the valence band on average and up to 0.75."}, "notes": ["Only the nearest neighbours are listed, so longer bonds may be left out.", "The remaining notes are on the crystal's structure and ground state.", "The gap in r²SCAN is typically 20 to 30% too narrow, by our tests."], "caution": "Some of these results are doubtful; see the notes after them.", "structure": {"cell": {"a": 6.43, "b": 11.138, "c": 6.428, "beta": 109.47}, "sites": [["Mg", "4i", 0.2568, 0, 0.7463], ["Mg", "8j", 0.245, 0.3293, 0.7475], ["Se", "2a", 0, 0, 0], ["S", "2d", 0, 0.5, 0.5], ["S", "4g", 0, 0.3336, 0], ["S", "4h", 0, 0.1667, 0.5]], "relaxed_in": "r²SCAN", "starting_structure": "a calculated one from the Alexandria database"}, "values": {"host_band_gap_eV": 3.54, "stable_charges": [1, 0, -1], "transition_levels": [{"charges": "+1/0", "above_valence_band_eV": 1.55, "below_conduction_band_eV": 1.98}, {"charges": "0/-1", "above_valence_band_eV": 3.01, "below_conduction_band_eV": 0.53}]}, "ground_state": {"method": "r²SCAN", "program": "our DFT code", "energy_above_hull_meV_per_atom": 9, "magnetic_order": "none"}, "notes_on_the_results": {"notes": ["Charges from +4 to −4 were calculated, in a supercell of 48 atoms whose images lie 9.8 Å apart. There, at one mean-value k-point, away from Γ, VASP relaxed 56 defect structures with PBEsol, and then, with r²SCAN, the best at each charge that the defect held. A relaxation stops, often at its first step in the second functional, once it is predicted to gain under 4 meV more in the first or 8 meV in the second, and that gain is counted. One that runs out of steps may have up to 50 meV left. The size correction (after Kumagai and Oba) uses a static permittivity of 15.3. Of two sites it is on the one that is lowest at a charge of +4, by 0.00 eV in PBEsol. Its other charges were started only there, and on another site its levels may differ.", "VASP then ran HSE06 on four of the defect's structures and on the perfect cell, with the atoms held. Those are the states that were stable in r²SCAN or might become so, and the hybrid hasn't tested any other charge. The valence-band top is the perfect cell's highest level, moved by r²SCAN's step from its k-point to the true top, and the gap of 3.5 eV is HSE06's by our DFT code.", "As the Fermi level rises through the gap, the defect's charge goes from +1 to 0, then −1. (+1/0) lies 1.55 eV above the valence-band top and 1.98 eV below the conduction-band bottom. (0/−1) lies 3.01 eV above the valence-band top and 0.53 eV below the conduction-band bottom.", "Counting from the valence-band top, the study from r²SCAN's energies, in the same gap, has (+1/0) at 1.93 eV; (0/−1) at 3.06 eV.", "At a charge of +1, with three unpaired electrons and 92% of the atoms' spin on one Cr, it has 5 S at 2.49 to 2.52 Å and 1 Se at 2.58 Å, where Mg had 5 S at 2.57 to 2.63 Å and 1 Se at 2.68 Å. At a charge of 0, with four unpaired electrons and 98% of the atoms' spin on one Cr, it has 5 S at 2.50 to 2.68 Å and 1 Se at 2.61 Å, where Mg had 5 S at 2.57 to 2.63 Å and 1 Se at 2.68 Å. At a charge of −1, with five unpaired electrons and 98% of the atoms' spin on one Cr, it has 5 S at 2.61 to 2.71 Å and 1 Se at 2.80 Å, where Mg had 5 S at 2.57 to 2.63 Å and 1 Se at 2.68 Å.", "At a charge of +2 and 0 at least one starting structure didn't settle, or rearranged the whole cell, and is left out. Where Cr has a partly filled d or f shell, its levels are less sure, since its structures and spins are r²SCAN's, and a hybrid too can misplace such a shell.", "HSE06 often makes so wide a gap too narrow, by a few tenths of an eV or, in the widest, by over 2 eV, so levels may lie further from one edge or both than is given, and one just inside the true gap may be missed."]}, "run_times": {"this_property": ["Our DFT code, r²SCAN single point (12 atoms, 36 k-points): 8 s on 4 vCPUs (AMD EPYC).", "Our DFT code, HSE06 single point with band energies (12 atoms, 3×3×3 k-mesh, bands at 3 k-points): 40 s on 16 vCPUs (AMD EPYC).", "Our DFT code, r²SCAN single point with band energies (12 atoms, 100 k-points, bands at 4 k-points): 9 s on 4 vCPUs (AMD EPYC).", "Our DFT code, r²SCAN DFPT Γ-point phonons, permittivity and Born charges with their ground state (12 atoms, 36 k-points, further k-points of its own for the field's response): 37 s on 16 vCPUs (AMD EPYC).", "pydefect, finite-size charge corrections, 52 runs: 1 to 4 s each on 4 vCPUs, summing to 2.3 min.", "Its runs, timed or not, include those on the perfect crystal, and the semilocal search for the defect's structures."]}}